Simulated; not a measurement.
{"formula": "LaIr4Zn8", "space_group": "I4/mmm", "property": "orbital make-up of the electronic states", "method": {"name": "r²SCAN, with Löwdin's projections of the states", "program": "our DFT code", "known_error": "In our tests on 61 crystals, our DFT code and VASP agreed within 0.05 eV on a centre and 1 point on a share nine times in ten, but another choice of orbitals often changes a share by 10 to 60% of itself, and typically moves a centre by 0.1 eV, or by 0.3 for an early metal's d and 0.7 for a metal's p."}, "notes": ["Our DFT code projects the states on free atoms' orbitals, made orthogonal by Löwdin's method, and our own script averages over energy, so counts and shares are approximate.", "A shell's centre is the mean energy of the middle 80% of its filled states, over all its element's atoms, and its marks are the means around their 10% and 90% points. Its count includes its share of the bonds, so a formally empty shell has one too.", "In our tests against measurement (in arXiv:1505.05245 and arXiv:2007.11150), r²SCAN put the d states of Zn and Cd 1.6 to 3.2 eV too high.", "Energies are from the Fermi level, and states are counted down to −12 eV, or −17 for La 5d and Zn 3d. A shell may have gaps between its marks, so its centre is a mean and needn't be a level. Weight in a distant band can pull a mark far out, and the centre too.", "Densities of states are of both spins, and are converged to about 5%, except beside narrow peaks and in dips. Those at the Fermi level are averaged over about 0.1 eV, so beside a steep edge they take in its tail.", "The d shell of La is wide enough to take in part of the neighbours' states, so its weight in the filled states and at the Fermi level can be too high.", "The f shell of La is empty in the free atom, so its count is mixed in from other states, and its weight in the filled states and at the Fermi level depends much on the projection.", "These states are calculated without spin–orbit coupling, which would split Ir 5d."], "caution": "Some of these results are doubtful; see the notes after them.", "values": {"filled_shells": {"La 5d": {"electrons_per_atom": 2.6, "centre_eV": -3.22, "lower_mark_eV": -6.9, "upper_mark_eV": -0.5}, "La 4f": {"electrons_per_atom": 0.2, "centre_eV": -2.39, "lower_mark_eV": -5.6, "upper_mark_eV": -0.6}, "Ir 5d": {"electrons_per_atom": 8.5, "centre_eV": -2.7, "lower_mark_eV": -5.4, "upper_mark_eV": -0.8}, "Zn 3d": {"electrons_per_atom": 10.0, "centre_eV": -7.48, "lower_mark_eV": -8.0, "upper_mark_eV": -6.9}}, "states_at_the_fermi_level_per_eV_per_atom": 0.34, "mean_states_per_eV_per_atom_in_ranges_from_the_fermi_level": {"−1.5 to 0 eV": 0.5, "−0.3 to 0 eV": 0.4, "0 to 0.3 eV": 0.32, "0 to 1.5 eV": 0.43}, "shares_at_the_fermi_level_percent": {"Ir 5d": 40, "La 5d": 16, "Zn 3d": 2, "La 4f": 1, "the rest": 41}, "states_at_the_fermi_level_per_eV_per_atom_of_its_element": {"La 5d": 0.71, "La 4f": 0.048, "Ir 5d": 0.45, "Zn 3d": 0.012}}, "structure": {"cell": {"a": 8.589, "c": 5.581}, "sites": [["La", "2a", 0, 0, 0], ["Ir", "8f", 0.25, 0.25, 0.25], ["Zn", "8i", 0.3426, 0, 0], ["Zn", "8j", 0.2694, 0.5, 0]], "relaxed_in": "r²SCAN", "starting_structure": "a calculated one from the Alexandria database"}, "ground_state": {"method": "r²SCAN", "program": "our DFT code", "energy_above_hull_meV_per_atom": 46, "magnetic_order": "none"}, "notes_on_the_results": {"notes": ["Within 1.5 eV of the Fermi level the density of states, per eV and atom and averaged over about 0.1 eV, is highest (0.73) at −0.80 eV. Within 1.5 eV of the Fermi level it is lowest (0.31) at +0.10 eV.", "The rest of the states lies in shells that aren't named, such as most elements' outer s, or in no orbital, as between the atoms. At the Fermi level it is so large that the named shells are a poor description. Most metals' empty p shells aren't projected on, so their neighbours' counts and shares take in part of that weight."]}, "run_times": {"this_property": ["Our DFT code, r²SCAN single point with density of states (13 atoms, 8×8×8 k-mesh, 14×14×14 k-mesh for the density of states): 33 s on 16 vCPUs (AMD EPYC)."]}}